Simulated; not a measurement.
{"formula": "ZrFeSi", "space_group": "Pnma", "property": "magnetic ground state among collinear orders", "method": {"name": "r²SCAN", "program": "dft", "known_error": "On metals of V to Ni other than oxides and halides in our tests, it told rightly whether a magnet has a net moment or is an antiferromagnet in 82 of 96, made strong magnets' net moments 14% too large on average, and gave moments to 13 of 22 that have no magnetic order."}, "notes": ["The moments are spins alone, and a site's is that within a sphere whose radius is about 0.4 of its atom's shortest bond.", "Moments that are too large can reverse the polarisation's sign, as they do in iron.", "In our tests r²SCAN made most magnetic metals' net moments too large, a few by over half. A weak moment can be several times too large, and even a large one may not be real."], "caution": "Some of these results are doubtful; see the notes after them.", "values": {"magnetic_order": "ferromagnetic", "kind_of_order_is_decided_in_this_method": true, "net_moment_μB_per_formula_unit": 2.02, "magnetisation_T": 0.51, "site_moments_μB": {"Zr": -0.13, "Fe": 2.35}, "spin_polarisation_at_fermi_level_percent": -45, "list_of_orders": [{"order": "parallel spins", "energy_meV_per_magnetic_atom": 0}, {"order": "spins opposed in none of the Fe–Fe pairs at 2.67 Å and all at 4.40 Å", "energy_meV_per_magnetic_atom": 30}, {"order": "spins opposed in none of the Fe–Fe pairs at 2.67 Å and half at 4.40 Å", "energy_meV_per_magnetic_atom": 50}, {"order": "spins opposed in all of the Fe–Fe pairs at 2.67 Å and all at 4.40 Å", "energy_meV_per_magnetic_atom": 151}]}, "structure": {"cell": {"a": 6.601, "b": 3.657, "c": 7.658}, "sites": [["Zr", "4c", -0.0326, 0.25, 0.1772], ["Fe", "4c", 0.3699, 0.25, 0.9405], ["Si", "4c", 0.2348, 0.25, 0.6248]], "relaxed_in": "r²SCAN", "starting_structure": "a calculated one from the Materials Project"}, "ground_state": {"method": "r²SCAN", "program": "dft", "energy_above_hull_meV_per_atom": 0}, "notes_on_the_results": {"notes": ["By their coarse meshes of k-points, the list's energies can be several meV off.", "The polarisation is averaged over about 0.1 eV, and is negative since it favours the minority spin.", "This is the lowest state found from 31 collinear starts. The list's distances and energies, per Fe, are from rougher runs with fewer k-points, on one structure close to the final one. With the two compared states relaxed and with the full k-points, the best other state lies 26 meV per Fe higher. The list leaves out further states, from +157 up."]}}